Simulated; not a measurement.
{"formula": "Nb3Sb2Te5", "space_group": "I-43m", "property": "Mössbauer parameters", "of": {"nucleus": "121Sb"}, "method": {"name": "r²SCAN", "program": "dft", "known_error": "In our tests its isomer shifts missed 16 measured ones by 0.5 mm/s on average, and its quadrupole couplings missed 83 measured ones of various elements, three of them Sb's, by 10% in the median."}, "notes": ["The parameters are for atoms at rest. Velocities are for the γ ray of 37.13 keV. The coupling is eQVzz, for the ground level's tabulated quadrupole moment Q of −543 mb (Stone, IAEA, INDC(NDS)-0833, 2021).", "The isomer shift is against InSb, from the density at the nucleus by a straight line that is fitted to the measured shifts of 16 sites. In our tests that line put InSb itself at +0.47 mm/s, and not at zero. How well it ranks similar crystals hasn't been tested.", "Spin–orbit coupling is left out, which can move the gradients at and beside Sb and Te. In our tests it moved some heavy elements' by next to nothing, and Bi's in Bi₂Se₃ by over half."], "caution": "The crystal's structure or ground state is in some doubt; see the notes after the results.", "structure": {"cell": {"a": 9.892}, "sites": [["Nb", "12e", 0.3429, 0, 0], ["Sb", "8c", 0.1659, 0.1659, 0.1659], ["Te", "8c", 0.3368, 0.3368, 0.3368], ["Te", "12d", 0.25, 0.5, 0]], "relaxed_in": "r²SCAN", "starting_structure": "a calculated one from the Materials Project"}, "values": {"sites": {"Sb": {"isomer_shift_mm_per_s": -0.96, "quadrupole_coupling_mm_per_s": -15.7, "Vzz_1e21_V_per_m2": 35.8, "asymmetry": 0, "Vzz_axis": "along ⟨111⟩ (towards a neighbouring Te)"}}}, "ground_state": {"method": "r²SCAN", "program": "dft", "energy_above_hull_meV_per_atom": 6, "magnetic_order": "none"}, "notes_on_the_results": {"notes": ["By Löwdin's projections, Sb's valence shell holds 1.67 s and 3.26 p electrons, of which the p orbital along the axis of Vzz holds 0.89 electrons, and the two across it 1.19 each on average. These counts move charge from anions to cations, so they compare only between sites with like neighbours, and to about 0.03 electron. In our tests such counts followed large changes of a gradient, but not always those of about 10%. In a few test crystals an s electron was worth about −19 mm/s of shift, and a p electron +1.", "The remaining notes are on the crystal's structure and ground state.", "Without spin–orbit coupling, a narrow gap in r²SCAN of a compound of Sb, Te, Hg or Tl can be too wide as well as too narrow."]}, "run_times": {"this_property": ["r²SCAN single point with electric field gradients (20 atoms, 5×5×5 k-mesh): 25 s on 4 vCPUs (AMD EPYC).", "r²SCAN single point (20 atoms, 5×5×5 k-mesh): 42 s on 4 vCPUs (AMD EPYC).", "Together these used 4.5 vCPU-minutes."]}}